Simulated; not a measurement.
{"formula": "Ca2MgIn5", "space_group": "I4/mmm", "property": "Bader charges", "method": {"name": "r²SCAN, with Bader's analysis of the density", "program": "our DFT code", "known_error": "In our tests on over 100 crystals, our DFT code's and VASP's mean charges of an element differed by 0.01 e in the median, and by about 0.3 e at most, in perchlorates, where our DFT code's match a calculation with all the electrons."}, "notes": ["Sites are numbered by element in the order of the structure's list, and are given only where an element's atoms differ by 0.05 e or more.", "A Bader charge is not an oxidation state: in a salt it's usually smaller, and in an alloy it also counts how the atoms share the space.", "Our own script averages the atoms' charges, and gives any maximum of the density on a bond between two like atoms of a non-metal or metalloid to those atoms.", "Electrons between the atoms, as in an electride, count as an atom's unless the density has a maximum there."], "values": {"mean_charges_e": {"Ca": 1.28, "Mg": 1.18, "In": -0.75}, "charges_of_unlike_sites_e": {"In1": -0.4, "In2": -0.83}, "mean_basin_volumes_Å3": {"Ca": 14.6, "Mg": 11.2, "In": 32.4}}, "structure": {"cell": {"a": 6.628, "c": 9.218}, "sites": [["Ca", "4c", 0, 0.5, 0], ["Mg", "2a", 0, 0, 0], ["In", "2b", 0, 0, 0.5], ["In", "8f", 0.25, 0.25, 0.25]], "relaxed_in": "r²SCAN", "starting_structure": "a calculated one from the Alexandria database"}, "ground_state": {"method": "r²SCAN", "program": "our DFT code", "energy_above_hull_meV_per_atom": 85, "magnetic_order": "none"}, "run_times": {"this_property": ["Our DFT code, r²SCAN single point with Bader charges (8 atoms, 432 k-points): 16 s on 4 vCPUs (AMD EPYC)."]}}